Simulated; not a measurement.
{"material": "amorphous Hf₂Y₂O₇ on Si", "family": "amorphous insulators on silicon, germanium and other cubic channels", "design": {"channel": "Si", "host": "Y", "guest": "Hf", "share": 0.5, "nitrogen": 0}, "what": "one periodic stack of amorphous Hf₂Y₂O₇ and Si(001), with two interfaces", "formula": "Hf20Y20O86Si88", "method": "A stack is periodic, with two abrupt interfaces on Si(001), and has no native oxide, interlayer, hydrogen or fixed charge. The insulator has just enough extra anions to take the electrons of the faces' cut bonds. The insulator was melted and quenched between the faces by the learned potential PET-MAD, with every mass set to 25 u, under restraints that keep the channel whole, its back bonds free of anions, the anions apart and the film unpolarised. Then r²SCAN relaxed it for up to about eight steps at one k-point, with the channel's inner planes held, and lined up the two sides by the potentials at their atoms. The insulator's edges are medians over 6 cells of the glass alone, which PET-MAD quenched and r²SCAN relaxed. They are from PBE0 with 1/ε∞ of exact exchange, in one snapshot of PET-MAD's zero-point and 300 K vibrations. The channel's edges are HSE06's at r²SCAN's lattice, with the valence edge raised as spin–orbit coupling raises r²SCAN's. The code is our DFT code, but for the channel's lattice and spin–orbit shift and the glass's ε∞, which are VASP's.", "check_against_measurements": {"summary": "This method failed its check, against internal photoemission from one group on 12 channels and photoemission from seven groups on silicon. Between channels, a change in the insulator's conduction edge over the channel's valence edge was 0.68 eV off (root mean square), where 0.5 was allowed and predicting no change gives 0.70. A change of insulator was 0.69 eV off for electrons, against 0.64, and 0.87 for holes, against 0.92. Without silica, both were about twice as far off as predicting no change. Against internal photoemission, the conduction edges of insulators other than silica lay 0.5 eV too low on silicon, on average, and 0.5 eV too high on germanium. Barriers for holes were 0.7 eV too high on average, and Al₂O₃'s and HfO₂'s on silicon 0.9 to 2.3 eV too high. Nine of the alloy channels weren't compared, SiGe among them. The channel's gap, which the barrier for electrons subtracts, is unchecked, as are the density, the permittivity and the bonds.", "properties": {}}, "caveats": ["The potential feels no long-range field, and it sets where the ions near the interface end up, and so the interface's dipole. Melting eight pairs again in r²SCAN moved their mean barriers by up to 0.7 eV, and the standard errors leave that out.", "A stack has a gap if r²SCAN gives it over 0.3 eV at its one k-point. The others are averaged in, and the mean is unsound if they are the majority.", "By our own rule, a cell is partly crystallised if its cations' strongest Bragg peak is over half a perfect crystal's. Glassy ones have 0.15 to 0.4 of it, and some lie between.", "The hybrid's gaps of these glasses can miss those of real films by about 2 eV either way. Silica's is 9.9 eV against a measured 8.9 (Afanas'ev and Stesmans, 2000)."], "against_photoemission": "This very pair wasn't compared. In the check's Al₂Hf₂O₇ on Si, the insulator's conduction edge over the channel's valence edge is 0.76 eV below one group's measured value, and the barrier for holes is 1.77 eV above one group's measured value. In the check's HfO₂ on Si, the insulator's conduction edge over the channel's valence edge is 0.65 eV below the median of 3 series of measurements (whose values span 0.1 eV), and the barrier for holes is 1.12 eV above the median of 6 series of measurements (whose values span 0.6 eV). In the check's Hf₀.₇Si₀.₃O₂ on Si, the insulator's conduction edge over the channel's valence edge is 0.37 eV below the median of 2 series of measurements (whose values span 0.5 eV), and the barrier for holes is 1.20 eV above the median of 2 series of measurements (whose values span 0.6 eV). In the check's Hf₀.₉Si₀.₁O₂ on Si, the insulator's conduction edge over the channel's valence edge is 0.25 eV below one group's measured value, and the barrier for holes is 0.63 eV above one group's measured value. In the check's Y₂O₃ on Si, the insulator's conduction edge over the channel's valence edge is 0.13 eV below the median of 2 series of measurements (whose values span 0.4 eV), and the barrier for holes is 0.14 eV below the median of 2 series of measurements (whose values span 0.8 eV). This design may miss by another amount.", "this_stack": {"electron_barrier_ev": 2.017, "hole_barrier_ev": 3.05, "r2scan_gap_at_one_k_point_ev": 0.54}, "mean_of_all_stacks": {"electron_barrier_ev": 1.878, "hole_barrier_ev": 3.19, "percent_with_a_gap": 100.0}, "partly_crystallised": false, "strongest_bragg_peak_of_the_cations": 0.342, "mean_atom_of_the_channel_faces": {"bonds_to_insulator_anions": 2.0, "bonds_to_insulator_cations": 0.0, "bonds_along_the_face": 0.125, "share_with_under_four_bonds": 0.0}, "largest_force_left_ev_angstrom": 0.065, "quench_ps": 13.8, "structure_from_learned_potential": {"lattice_angstrom": [[10.88, 0.0, 0.0], [0.0, 10.88, 0.0], [0.0, 0.0, 30.784]], "sites_fractional": [["Si", 0.0027, 0.0152, 0.4396], ["Si", 0.229, 0.1967, 0.4584], ["Si", 0.9738, 0.4596, 0.4377], ["Si", 0.2469, 0.7265, 0.4525], ["Si", 0.5365, 0.0186, 0.4379], ["Si", 0.7336, 0.2489, 0.4437], ["Si", 0.5585, 0.5536, 0.443], ["Si", 0.7267, 0.7093, 0.4431], ["Si", 0.133, 0.3605, 0.3992], ["Si", 0.3726, 0.1242, 0.4], ["Si", 0.123, 0.8625, 0.4027], ["Si", 0.3852, 0.6302, 0.4024], ["Si", 0.6194, 0.3803, 0.3987], ["Si", 0.8695, 0.1324, 0.3969], ["Si", 0.6376, 0.8677, 0.3975], ["Si", 0.8776, 0.6198, 0.3972], ["Si", 0.0015, 0.2518, 0.3531], ["Si", 0.2481, 0.9937, 0.3563], ["Si", 0.0, 0.7495, 0.3543], ["Si", 0.2533, 0.5003, 0.3571], ["Si", 0.494, 0.2518, 0.3548], ["Si", 0.7536, 0.0002, 0.3532], ["Si", 0.5019, 0.7519, 0.3542], ["Si", 0.7489, 0.498, 0.3531], ["Si", 0.125, 0.125, 0.3092], ["Si", 0.375, 0.375, 0.3092], ["Si", 0.125, 0.625, 0.3092], ["Si", 0.375, 0.875, 0.3092], ["Si", 0.625, 0.125, 0.3092], ["Si", 0.875, 0.375, 0.3092], ["Si", 0.625, 0.625, 0.3092], ["Si", 0.875, 0.875, 0.3092], ["Si", 0.0, 0.0, 0.2651], ["Si", 0.25, 0.25, 0.2651], ["Si", 0.0, 0.5, 0.2651], ["Si", 0.25, 0.75, 0.2651], ["Si", 0.5, 0.0, 0.2651], ["Si", 0.75, 0.25, 0.2651], ["Si", 0.5, 0.5, 0.2651], ["Si", 0.75, 0.75, 0.2651], ["Si", 0.125, 0.375, 0.2209], ["Si", 0.375, 0.125, 0.2209], ["Si", 0.125, 0.875, 0.2209], ["Si", 0.375, 0.625, 0.2209], ["Si", 0.625, 0.375, 0.2209], ["Si", 0.875, 0.125, 0.2209], ["Si", 0.625, 0.875, 0.2209], ["Si", 0.875, 0.625, 0.2209], ["Si", 0.0, 0.25, 0.1767], ["Si", 0.25, 0.0, 0.1767], ["Si", 0.0, 0.75, 0.1767], ["Si", 0.25, 0.5, 0.1767], ["Si", 0.5, 0.25, 0.1767], ["Si", 0.75, 0.0, 0.1767], ["Si", 0.5, 0.75, 0.1767], ["Si", 0.75, 0.5, 0.1767], ["Si", 0.125, 0.125, 0.1325], ["Si", 0.375, 0.375, 0.1325], ["Si", 0.125, 0.625, 0.1325], ["Si", 0.375, 0.875, 0.1325], ["Si", 0.625, 0.125, 0.1325], ["Si", 0.875, 0.375, 0.1325], ["Si", 0.625, 0.625, 0.1325], ["Si", 0.875, 0.875, 0.1325], ["Si", 0.0012, 0.9984, 0.09], ["Si", 0.2461, 0.2581, 0.087], ["Si", 0.9995, 0.504, 0.0856], ["Si", 0.2508, 0.7498, 0.0869], ["Si", 0.5016, 0.0011, 0.0865], ["Si", 0.7485, 0.2514, 0.0872], ["Si", 0.5037, 0.4972, 0.0877], ["Si", 0.7489, 0.7527, 0.0875], ["Si", 0.1295, 0.3908, 0.0383], ["Si", 0.3736, 0.1301, 0.0448], ["Si", 0.1221, 0.8764, 0.0442], ["Si", 0.3849, 0.6281, 0.0439], ["Si", 0.6289, 0.3763, 0.04], ["Si", 0.8818, 0.1269, 0.0466], ["Si", 0.6344, 0.8836, 0.0407], ["Si", 0.8733, 0.6316, 0.0418], ["Si", 0.0207, 0.2337, 0.002], ["Si", 0.2268, 0.0251, 0.0032], ["Si", 0.9826, 0.7735, 0.9975], ["Si", 0.2869, 0.4966, 0.9933], ["Si", 0.4743, 0.2704, 0.9987], ["Si", 0.7852, 0.9916, 0.9977], ["Si", 0.5323, 0.732, 0.0005], ["Si", 0.7378, 0.5226, 0.9944], ["O", 0.7522, 0.0611, 0.9519], ["Y", 0.7151, 0.4455, 0.7456], ["Y", 0.9637, 0.256, 0.6047], ["O", 0.8465, 0.7641, 0.8955], ["Hf", 0.5323, 0.4382, 0.8337], ["O", 0.1252, 0.5993, 0.665], ["O", 0.353, 0.6428, 0.62], ["O", 0.3492, 0.6132, 0.8034], ["O", 0.4231, 0.4421, 0.6693], ["O", 0.5895, 0.5608, 0.5976], ["O", 0.4033, 0.8725, 0.7873], ["O", 0.869, 0.5514, 0.835], ["O", 0.7719, 0.7154, 0.4946], ["Hf", 0.236, 0.9877, 0.8964], ["Hf", 0.7513, 0.9183, 0.7725], ["O", 0.0569, 0.1238, 0.6529], ["Y", 0.8595, 0.8913, 0.5372], ["O", 0.4368, 0.0352, 0.8847], ["Y", 0.1971, 0.4701, 0.8331], ["Y", 0.2276, 0.7947, 0.811], ["O", 0.8638, 0.2038, 0.8806], ["Y", 0.8539, 0.214, 0.8073], ["O", 0.2151, 0.3159, 0.4913], ["O", 0.2867, 0.5671, 0.9459], ["O", 0.5445, 0.0755, 0.6448], ["O", 0.1788, 0.3488, 0.6875], ["O", 0.0924, 0.6585, 0.842], ["Hf", 0.3957, 0.6741, 0.9102], ["O", 0.3289, 0.4514, 0.5557], ["O", 0.9908, 0.4914, 0.4906], ["Hf", 0.5299, 0.2175, 0.7613], ["Hf", 0.4981, 0.7157, 0.7746], ["Hf", 0.4985, 0.6152, 0.6579], ["O", 0.4729, 0.3995, 0.7707], ["O", 0.5609, 0.5313, 0.4965], ["O", 0.4516, 0.8331, 0.5661], ["O", 0.5096, 0.953, 0.4836], ["O", 0.6397, 0.7792, 0.7394], ["O", 0.0992, 0.1221, 0.4554], ["Hf", 0.9629, 0.6401, 0.7903], ["Y", 0.007, 0.4387, 0.7115], ["Hf", 0.0878, 0.9762, 0.609], ["O", 0.6029, 0.046, 0.7701], ["O", 0.1588, 0.1124, 0.7417], ["O", 0.2421, 0.1831, 0.8935], ["Y", 0.013, 0.9747, 0.7217], ["Y", 0.2246, 0.7756, 0.6895], ["Hf", 0.7426, 0.4631, 0.6232], ["O", 0.5943, 0.3109, 0.8787], ["O", 0.9547, 0.2644, 0.9558], ["O", 0.0519, 0.0283, 0.9015], ["O", 0.2398, 0.3343, 0.7842], ["O", 0.6213, 0.5735, 0.7963], ["O", 0.8848, 0.3816, 0.6547], ["O", 0.948, 0.0655, 0.5774], ["O", 0.8733, 0.5963, 0.7325], ["Y", 0.738, 0.2681, 0.9304], ["Y", 0.6509, 0.1736, 0.5558], ["O", 0.3309, 0.2382, 0.6289], ["O", 0.2771, 0.9661, 0.9591], ["Y", 0.3119, 0.4612, 0.7361], ["O", 0.1089, 0.5708, 0.5759], ["O", 0.0442, 0.8352, 0.6557], ["O", 0.2369, 0.9725, 0.6655], ["O", 0.4743, 0.7739, 0.954], ["Y", 0.8553, 0.9642, 0.8967], ["O", 0.418, 0.1609, 0.815], ["Hf", 0.2323, 0.1595, 0.6817], ["Y", 0.4486, 0.6171, 0.5533], ["Y", 0.2461, 0.4584, 0.626], ["Hf", 0.5579, 0.9284, 0.6087], ["O", 0.2144, 0.6038, 0.4814], ["O", 0.6989, 0.9757, 0.5714], ["O", 0.8289, 0.399, 0.5687], ["O", 0.1295, 0.135, 0.9889], ["O", 0.0396, 0.6993, 0.9576], ["O", 0.8863, 0.886, 0.9803], ["Y", 0.9783, 0.5999, 0.901], ["Y", 0.2956, 0.2199, 0.5573], ["O", 0.6643, 0.3072, 0.7987], ["O", 0.8917, 0.0434, 0.7747], ["O", 0.8513, 0.7854, 0.8009], ["O", 0.2922, 0.8235, 0.4887], ["O", 0.4719, 0.0983, 0.5585], ["O", 0.3084, 0.1127, 0.4932], ["Hf", 0.368, 0.9552, 0.525], ["O", 0.665, 0.5415, 0.6809], ["O", 0.399, 0.6676, 0.7144], ["O", 0.8462, 0.3796, 0.4453], ["O", 0.1259, 0.3275, 0.5762], ["O", 0.3736, 0.3752, 0.9839], ["O", 0.5949, 0.7845, 0.6466], ["O", 0.7108, 0.0054, 0.8439], ["O", 0.2959, 0.8032, 0.8819], ["Hf", 0.4291, 0.2233, 0.891], ["O", 0.6304, 0.6252, 0.9849], ["O", 0.0754, 0.4156, 0.8887], ["O", 0.5943, 0.812, 0.8233], ["O", 0.7161, 0.2776, 0.4978], ["O", 0.6376, 0.1248, 0.4465], ["O", 0.5342, 0.5916, 0.8781], ["O", 0.0594, 0.2172, 0.8293], ["Hf", 0.5082, 0.2508, 0.6585], ["O", 0.1112, 0.5365, 0.7648], ["Y", 0.779, 0.4769, 0.5079], ["Hf", 0.2145, 0.1596, 0.8006], ["Hf", 0.5238, 0.9848, 0.8284], ["O", 0.8864, 0.3448, 0.7552], ["O", 0.7859, 0.4677, 0.9482], ["Hf", 0.0191, 0.6793, 0.6164], ["O", 0.8306, 0.9028, 0.7119], ["O", 0.6245, 0.2832, 0.7085], ["O", 0.1187, 0.8145, 0.7484], ["O", 0.3956, 0.1982, 0.7136], ["O", 0.9253, 0.9577, 0.4789], ["O", 0.209, 0.9895, 0.8301], ["O", 0.6316, 0.3048, 0.6114], ["Hf", 0.0479, 0.2307, 0.8958], ["Hf", 0.1587, 0.473, 0.5237], ["O", 0.3716, 0.3879, 0.8623], ["Y", 0.7173, 0.6817, 0.8525], ["Y", 0.7682, 0.7299, 0.6876], ["O", 0.015, 0.8225, 0.5736], ["O", 0.5202, 0.2186, 0.9514], ["O", 0.2269, 0.0183, 0.5696], ["O", 0.846, 0.6334, 0.6242]]}, "structure_after_r2scan": {"lattice_angstrom": [[10.88, 0.0, 0.0], [0.0, 10.88, 0.0], [0.0, 0.0, 30.784]], "sites_fractional": [["Si", 0.0017, 0.0138, 0.439], ["Si", 0.2319, 0.1855, 0.4593], ["Si", 0.9668, 0.4599, 0.4393], ["Si", 0.2441, 0.7212, 0.4525], ["Si", 0.5324, 0.016, 0.439], ["Si", 0.728, 0.2454, 0.4444], ["Si", 0.5593, 0.5533, 0.443], ["Si", 0.7246, 0.7092, 0.4436], ["Si", 0.1212, 0.3756, 0.3948], ["Si", 0.3688, 0.1254, 0.3994], ["Si", 0.122, 0.8596, 0.404], ["Si", 0.3871, 0.6324, 0.4034], ["Si", 0.6173, 0.3791, 0.3995], ["Si", 0.8656, 0.1295, 0.3979], ["Si", 0.6363, 0.8671, 0.3971], ["Si", 0.8748, 0.6205, 0.3965], ["Si", 0.9968, 0.2469, 0.3534], ["Si", 0.246, 0.9918, 0.3567], ["Si", 0.0004, 0.749, 0.3544], ["Si", 0.2581, 0.5043, 0.3568], ["Si", 0.4939, 0.2523, 0.355], ["Si", 0.7518, 0.9999, 0.3531], ["Si", 0.5014, 0.7516, 0.3538], ["Si", 0.7471, 0.4953, 0.3533], ["Si", 0.125, 0.125, 0.3092], ["Si", 0.375, 0.375, 0.3092], ["Si", 0.125, 0.625, 0.3092], ["Si", 0.375, 0.875, 0.3092], ["Si", 0.625, 0.125, 0.3092], ["Si", 0.875, 0.375, 0.3092], ["Si", 0.625, 0.625, 0.3092], ["Si", 0.875, 0.875, 0.3092], ["Si", 0.0, 0.0, 0.2651], ["Si", 0.25, 0.25, 0.2651], ["Si", 0.0, 0.5, 0.2651], ["Si", 0.25, 0.75, 0.2651], ["Si", 0.5, 0.0, 0.2651], ["Si", 0.75, 0.25, 0.2651], ["Si", 0.5, 0.5, 0.2651], ["Si", 0.75, 0.75, 0.2651], ["Si", 0.125, 0.375, 0.2209], ["Si", 0.375, 0.125, 0.2209], ["Si", 0.125, 0.875, 0.2209], ["Si", 0.375, 0.625, 0.2209], ["Si", 0.625, 0.375, 0.2209], ["Si", 0.875, 0.125, 0.2209], ["Si", 0.625, 0.875, 0.2209], ["Si", 0.875, 0.625, 0.2209], ["Si", 0.0, 0.25, 0.1767], ["Si", 0.25, 0.0, 0.1767], ["Si", 0.0, 0.75, 0.1767], ["Si", 0.25, 0.5, 0.1767], ["Si", 0.5, 0.25, 0.1767], ["Si", 0.75, 0.0, 0.1767], ["Si", 0.5, 0.75, 0.1767], ["Si", 0.75, 0.5, 0.1767], ["Si", 0.125, 0.125, 0.1325], ["Si", 0.375, 0.375, 0.1325], ["Si", 0.125, 0.625, 0.1325], ["Si", 0.375, 0.875, 0.1325], ["Si", 0.625, 0.125, 0.1325], ["Si", 0.875, 0.375, 0.1325], ["Si", 0.625, 0.625, 0.1325], ["Si", 0.875, 0.875, 0.1325], ["Si", 0.0021, 0.9969, 0.0904], ["Si", 0.2471, 0.2566, 0.087], ["Si", 0.9995, 0.5033, 0.0861], ["Si", 0.2503, 0.7495, 0.0876], ["Si", 0.5018, 0.9999, 0.0871], ["Si", 0.7486, 0.2506, 0.0878], ["Si", 0.5034, 0.4965, 0.088], ["Si", 0.7492, 0.7512, 0.0877], ["Si", 0.1279, 0.3883, 0.0388], ["Si", 0.3731, 0.1257, 0.0448], ["Si", 0.1198, 0.8719, 0.0444], ["Si", 0.383, 0.6276, 0.0448], ["Si", 0.6268, 0.372, 0.0406], ["Si", 0.8816, 0.1262, 0.0477], ["Si", 0.6325, 0.8816, 0.0412], ["Si", 0.8718, 0.6276, 0.0419], ["Si", 0.0198, 0.2305, 0.0026], ["Si", 0.2244, 0.0204, 0.0044], ["Si", 0.9784, 0.7702, 0.9978], ["Si", 0.2855, 0.4939, 0.9956], ["Si", 0.4723, 0.267, 0.9992], ["Si", 0.7841, 0.9908, 0.0001], ["Si", 0.5311, 0.7283, 0.0015], ["Si", 0.7344, 0.5174, 0.996], ["O", 0.7497, 0.0631, 0.955], ["Y", 0.7108, 0.4412, 0.7455], ["Y", 0.9588, 0.2474, 0.6039], ["O", 0.8419, 0.7623, 0.8944], ["Hf", 0.5223, 0.4407, 0.8335], ["O", 0.1198, 0.5895, 0.6642], ["O", 0.3487, 0.6343, 0.6192], ["O", 0.3453, 0.6079, 0.802], ["O", 0.4188, 0.4345, 0.6685], ["O", 0.5847, 0.5508, 0.5968], ["O", 0.3984, 0.8657, 0.7882], ["O", 0.8669, 0.5545, 0.8327], ["O", 0.7701, 0.7189, 0.4948], ["Hf", 0.2314, 0.9872, 0.8975], ["Hf", 0.7389, 0.9073, 0.7674], ["O", 0.0517, 0.1167, 0.6532], ["Y", 0.8584, 0.8877, 0.5366], ["O", 0.4252, 0.0331, 0.8856], ["Y", 0.1883, 0.4659, 0.8314], ["Y", 0.2242, 0.7925, 0.8125], ["O", 0.8575, 0.2037, 0.88], ["Y", 0.8466, 0.2079, 0.8067], ["O", 0.2165, 0.3103, 0.4887], ["O", 0.2829, 0.5635, 0.9478], ["O", 0.5362, 0.0646, 0.6475], ["O", 0.1734, 0.3399, 0.687], ["O", 0.089, 0.6556, 0.8408], ["Hf", 0.3897, 0.6719, 0.9118], ["O", 0.3263, 0.4432, 0.5552], ["O", 0.9863, 0.4898, 0.4918], ["Hf", 0.5246, 0.215, 0.7621], ["Hf", 0.4917, 0.7116, 0.7727], ["Hf", 0.4945, 0.6082, 0.6568], ["O", 0.4666, 0.3952, 0.7705], ["O", 0.5596, 0.5306, 0.4967], ["O", 0.4491, 0.8257, 0.5673], ["O", 0.4973, 0.9442, 0.4826], ["O", 0.6318, 0.7697, 0.7346], ["O", 0.0971, 0.1256, 0.4521], ["Hf", 0.963, 0.6425, 0.7871], ["Y", 0.0011, 0.4305, 0.7105], ["Hf", 0.0826, 0.9671, 0.61], ["O", 0.6044, 0.0463, 0.7733], ["O", 0.1514, 0.1044, 0.7417], ["O", 0.2355, 0.1837, 0.8956], ["Y", 0.004, 0.9687, 0.7219], ["Y", 0.2131, 0.7645, 0.6909], ["Hf", 0.7369, 0.4527, 0.6227], ["O", 0.585, 0.3153, 0.8786], ["O", 0.9551, 0.2609, 0.956], ["O", 0.0463, 0.0281, 0.9025], ["O", 0.2347, 0.3279, 0.7833], ["O", 0.6149, 0.5723, 0.7949], ["O", 0.8788, 0.371, 0.6545], ["O", 0.9448, 0.0567, 0.5783], ["O", 0.8697, 0.5904, 0.731], ["Y", 0.7302, 0.2658, 0.9297], ["Y", 0.6459, 0.1676, 0.5541], ["O", 0.3261, 0.2294, 0.6291], ["O", 0.2709, 0.9598, 0.9598], ["Y", 0.3067, 0.4537, 0.7348], ["O", 0.1082, 0.5619, 0.5749], ["O", 0.0359, 0.8237, 0.656], ["O", 0.2267, 0.9616, 0.6674], ["O", 0.4721, 0.7698, 0.9548], ["Y", 0.8484, 0.9618, 0.9], ["O", 0.4137, 0.1578, 0.816], ["Hf", 0.2272, 0.1514, 0.6818], ["Y", 0.4437, 0.6116, 0.5528], ["Y", 0.2425, 0.4498, 0.6249], ["Hf", 0.5561, 0.9244, 0.6083], ["O", 0.2105, 0.5937, 0.479], ["O", 0.6973, 0.9729, 0.5716], ["O", 0.8238, 0.3898, 0.5685], ["O", 0.1282, 0.131, 0.9906], ["O", 0.0337, 0.699, 0.9568], ["O", 0.8826, 0.8842, 0.9812], ["Y", 0.9741, 0.5997, 0.8996], ["Y", 0.2914, 0.2104, 0.5579], ["O", 0.6589, 0.3056, 0.7988], ["O", 0.879, 0.0348, 0.7741], ["O", 0.8462, 0.7841, 0.7979], ["O", 0.2845, 0.8089, 0.4927], ["O", 0.4686, 0.0881, 0.5599], ["O", 0.2997, 0.0998, 0.4954], ["Hf", 0.3614, 0.9432, 0.5265], ["O", 0.6607, 0.5336, 0.6801], ["O", 0.3933, 0.6612, 0.7133], ["O", 0.8442, 0.3746, 0.4461], ["O", 0.1222, 0.3179, 0.5753], ["O", 0.3723, 0.3735, 0.9857], ["O", 0.5934, 0.7763, 0.6443], ["O", 0.6893, 0.0068, 0.8556], ["O", 0.2907, 0.8001, 0.8831], ["Hf", 0.4219, 0.2223, 0.8903], ["O", 0.6289, 0.6218, 0.986], ["O", 0.0682, 0.4136, 0.8872], ["O", 0.6026, 0.8167, 0.8162], ["O", 0.7108, 0.278, 0.4983], ["O", 0.6323, 0.1204, 0.4515], ["O", 0.5263, 0.5967, 0.8766], ["O", 0.0541, 0.2111, 0.8285], ["Hf", 0.5034, 0.2419, 0.6589], ["O", 0.1074, 0.5309, 0.7629], ["Y", 0.7726, 0.4725, 0.5083], ["Hf", 0.2084, 0.1544, 0.8], ["Hf", 0.5217, 0.9834, 0.8306], ["O", 0.8815, 0.3389, 0.7552], ["O", 0.7801, 0.4605, 0.9498], ["Hf", 0.0162, 0.6694, 0.6149], ["O", 0.8225, 0.8969, 0.7086], ["O", 0.6189, 0.2766, 0.7088], ["O", 0.1037, 0.8022, 0.7505], ["O", 0.3893, 0.191, 0.7145], ["O", 0.9278, 0.9617, 0.4802], ["O", 0.203, 0.9864, 0.8308], ["O", 0.6266, 0.2931, 0.6116], ["Hf", 0.0411, 0.2288, 0.8955], ["Hf", 0.1579, 0.4651, 0.522], ["O", 0.362, 0.3874, 0.8617], ["Y", 0.7159, 0.6833, 0.8494], ["Y", 0.7659, 0.7213, 0.6842], ["O", 0.012, 0.8151, 0.5736], ["O", 0.5146, 0.2173, 0.951], ["O", 0.2234, 0.0094, 0.5717], ["O", 0.8438, 0.6219, 0.6224]]}, "definitions": "The barrier for holes is the channel's valence edge less the insulator's, and that for electrons is the insulator's conduction edge less the channel's. By our own rule, the glass's valence edge passes over one filled level for every 20 anions, which in oxides usually puts it 0.2 to 0.7 eV under the highest, and with nitrogen can put it further. Its conduction edge passes over up to as many empty levels that are spread over fewer than ten atoms.", "run_times": ["r²SCAN and HSE06 on the channel's crystal in our DFT code (8 atoms): 26 s on 16 vCPUs (Intel Xeon).", "melt, quench and vibrations of the glass with PET-MAD, 6 runs (99 atoms): 831 to 927 s each on 4 vCPUs (Intel Xeon).", "r²SCAN relaxation of the glass in our DFT code, 6 runs (99 atoms): 112 to 301 s each on 16 vCPUs (AMD EPYC, Intel Xeon).", "levels of the glass in our DFT code, once with HSE06 and twice with dielectric-dependent PBE0, 6 runs (99 atoms): 342 to 863 s each on 16 vCPUs (AMD EPYC, Intel Xeon).", "melt and quench of the insulator on the channel with PET-MAD, 10 runs (214 atoms): 691 to 1,792 s each on 16 vCPUs (AMD EPYC, Intel Xeon).", "r²SCAN relaxation of the stack in our DFT code, 10 runs (214 atoms): 121 to 321 s each on 16 vCPUs (AMD EPYC, Intel Xeon)."]}